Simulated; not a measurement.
{"formula": "RbKMn2Br6", "space_group": "C2/c", "property": "Bader charges", "method": {"name": "r²SCAN+U+rVV10 (U = 1.7 eV on Mn), with Bader's analysis of the density", "program": "our DFT code", "known_error": "In our tests on over 100 crystals, our DFT code's and VASP's mean charges of an element differed by 0.01 e in the median, and by about 0.3 e at most, in perchlorates, where our DFT code's match a calculation with all the electrons."}, "notes": ["A Bader charge is not an oxidation state: in a salt it's usually smaller, and in an alloy it also counts how the atoms share the space.", "Our own script averages the atoms' charges, and gives any maximum of the density on a bond between two like atoms of a non-metal or metalloid to those atoms.", "The remaining notes are on the crystal's structure and ground state.", "In our tests on five chlorides and bromides, the gap in r²SCAN with a U was up to 1.5 eV too narrow.", "r²SCAN+U+rVV10 can choose the wrong magnetic order, or give one to a crystal that really has none."], "values": {"mean_charges_e": {"Rb": 0.86, "K": 0.84, "Mn": 1.32, "Br": -0.72}, "mean_basin_volumes_Å3": {"Rb": 29.2, "K": 20.8, "Mn": 15.3, "Br": 43.8}}, "structure": {"cell": {"a": 14.902, "b": 12.434, "c": 7.825, "beta": 105.46}, "sites": [["Rb", "4e", 0, 0.1781, 0.25], ["K", "4e", 0, 0.6025, 0.25], ["Mn", "8f", 0.2146, 0.0925, 0.741], ["Br", "8f", 0.1142, 0.4036, 0.1532], ["Br", "8f", 0.136, 0.0419, -0.0091], ["Br", "8f", 0.1556, 0.2713, 0.6307]], "relaxed_in": "r²SCAN+U+rVV10 (U = 1.7 eV on Mn)", "starting_structure": "a calculated one from the Alexandria database"}, "ground_state": {"method": "r²SCAN+U+rVV10", "program": "our DFT code", "energy_above_hull_meV_per_atom": 75, "magnetic_order": "antiferromagnetic"}, "run_times": {"this_property": ["Our DFT code, r²SCAN+U+rVV10 single point with Bader charges (20 atoms, 60 k-points, spin-polarised): 99 s on 16 vCPUs (Intel Xeon)."]}}